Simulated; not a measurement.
{"series": "Quadrupole couplings: added H atoms in amorphous In–Ga oxide (In:Ga = 1:2)", "what_changes": "the site", "about": "These values are gathered from the members' own records, and the series may have further members that aren't given here. A pair of members is compared in the methods that have both. The methods disagree on it if two put it in opposite orders, each by more than any stated margin, and it's otherwise too close to tell if one is within that margin. Signs are counted likewise. A percentage is null where the mean size is within the margin. Agreement between methods doesn't show that they're right.", "quantities": [{"quantity": "the size of ⁷¹Ga's C_Q at the nearest metal to an H on metal at charge −1, in MHz", "methods_and_checks": ["Plane-wave PAW DFT in VASP 6.6.1, with the potentials In_d, Ga_d_GW, Zn, O and H, at 450 eV, in a periodic amorphous cell of about 72 metal atoms, made self-consistent at the one k-point (¼, ¼, ¼). Each run begins with a rough one in PBEsol, which in a charged cell gives a BRMIX warning, as it starts from neutral atoms. Every run is a single point at a structure that r²SCAN relaxed in our DFT code, in a cell that a learned potential had quenched. A defect's structure is a minimum from a search about one site. It needn't be the lowest there, nor its charge the stable one. The cell has one defect for about 100 O, and a uniform background cancels any charge. Its O are matched to the perfect film's by the least movement, which also names any vacant site, and a distance from the defect is from the nearest of that site and its H. r²SCAN and LAK are meta-GGAs, and HSE06 is a screened hybrid. A quadrupole coupling, as NMR sees it, is C_Q = eQV_zz/h, where V_zz is the largest principal value in size of the electric field gradient at the nucleus, with the atoms at rest and no spin. η is that tensor's asymmetry, from 0 to 1, and near 1 the sign of C_Q means little. Q is 2.85783 for ²H, −25.58 for ¹⁷O, 772 for ¹¹⁵In, 107 for ⁷¹Ga and 122 for ⁶⁷Zn, in mb (Pyykkö, Mol. The cores are frozen, so their polarisation is left out. The atoms described are any H, any hydroxyl's O, the nearest metal to any H on metal and, where electrons are trapped, the nearby metal or pair of metals whose spheres gain most s electrons in r²SCAN. Beside an H, those must also match the metals that hold the electrons in our DFT code. If that leaves no O or no metal, the most changed one is added, which is that within 4 Å whose 1s level the defect moves most, up or down. In, Ga and Zn count as bonded to O within 2.65, 2.35 and 2.5 Å, and to H within 2.45, 2.2 and 2.25, and H to O within 1.3. Against PySCF's r²SCAN with all electrons in 11 small molecules, the gradients at In, Ga and Zn were on average 10 to 12% too small with the usual potentials, and 2 to 4% with semicore ones, which free the next s and p shells. With either they were about 4% too small at O, and 3% too large at H. In four cells of amorphous InGaZnO₄, semicore potentials raised In's by 10%, Ga's by 9% and Zn's by 4%. No value here is corrected for that. In five defects' cells with the usual potentials, a cutoff of 600 eV or four k-points moved an element's in r²SCAN by under 1% on average. No larger cell was tried, and no second code has repeated a film. Against seven measured couplings of Zn, Ga and O in crystalline oxides and hydroxides, r²SCAN's median miss was 20%, which misses our bar of 15%, LAK's 20% and HSE06's 18%. r²SCAN's were 20 to 26% too small at three Ga, 43% at the one Zn, and up to 17% too large at three O. With semicore potentials, which we tried afterwards, its median miss was 18%. We found none at In or H, or in a film."], "members": [{"note": "Its form is of a sort that usually isn't the lowest at this charge.", "r²SCAN": 25.1, "LAK": 24.9, "HSE06": 25.4}, {"member": "cell 1, site 165, Ga 30 (4 O and 1 H)", "note": "Its form leaves a lasting rearrangement of the film. Its form is of a sort that usually isn't the lowest at this charge.", "r²SCAN": 29.7, "HSE06": 30.4}, {"note": "Its form is of a sort that usually isn't the lowest at this charge.", "r²SCAN": 10.1, "LAK": 10.1, "HSE06": 10.7}, {"member": "cell 2, site 166, Ga 43 (3 O and 1 H)", "note": "Its form is of a sort that usually isn't the lowest at this charge.", "r²SCAN": 16.6, "LAK": 16.5, "HSE06": 16.9}, {"member": "cell 3, site 88, Ga 44 (4 O and 1 H)", "note": "Its form lies over another that a wider search found at its site. Its form is of a sort that usually isn't the lowest at this charge.", "r²SCAN": 11.4, "LAK": 11.6, "HSE06": 11.7}, {"member": "cell 3, site 88, from a later search, Ga 44 (4 O and 1 H)", "note": "Its form is of a sort that usually isn't the lowest at this charge.", "LAK": 22.7, "HSE06": 23.3}, {"member": "cell 3, site 99, Ga 59 (4 O and 1 H)", "note": "Its form is of a sort that usually isn't the lowest at this charge.", "r²SCAN": 14.1, "LAK": 14.5, "HSE06": 14.5}, {"member": "cell 4, site 100, Ga 60 (3 O and 1 H)", "note": "Its form is of a sort that usually isn't the lowest at this charge.", "r²SCAN": 15.6, "LAK": 15.7, "HSE06": 16.6}, {"note": "Its form is of a sort that usually isn't the lowest at this charge.", "r²SCAN": 32.3, "LAK": 32.3, "HSE06": 33.1}, {"member": "cell 5, site 73, Ga 55 (4 O and 1 H)", "note": "Its form is of a sort that usually isn't the lowest at this charge.", "r²SCAN": 18.1, "LAK": 18.2, "HSE06": 19.1}, {"member": "cell 5, site 80, Ga 41 (4 O and 1 H)", "note": "Its form leaves a lasting rearrangement of the film. Its form is of a sort that usually isn't the lowest at this charge.", "r²SCAN": 10.2, "LAK": 10.3, "HSE06": 10.3}, {"member": "cell 5, site 87, Ga 60 (4 O and 1 H)", "note": "Its form is of a sort that usually isn't the lowest at this charge.", "HSE06": 17.6}, {"member": "cell 5, site 92, Ga 47 (4 O and 1 H)", "note": "Its form leaves a lasting rearrangement of the film. Its form is of a sort that usually isn't the lowest at this charge."}, {"member": "cell 6, site 169, Ga 58 (3 O and 1 H)", "note": "Its form is of a sort that usually isn't the lowest at this charge.", "r²SCAN": 18.6, "LAK": 18.6, "HSE06": 19.1}, {"member": "cell 6, site 92, Ga 32 (3 O and 1 H)", "note": "Its form is of a sort that usually isn't the lowest at this charge.", "r²SCAN": 31.8, "LAK": 31.7, "HSE06": 32.5}, {"member": "cell 7, site 105, Ga 46 (3 O and 1 H)", "note": "Its form leaves a lasting rearrangement of the film. Its form is of a sort that usually isn't the lowest at this charge.", "r²SCAN": 24.1, "LAK": 23.8, "HSE06": 24.8}, {"note": "Its form is of a sort that usually isn't the lowest at this charge.", "r²SCAN": 18.5, "LAK": 18.7, "HSE06": 19.0}, {"member": "cell 7, site 89, Ga 69 (3 O and 1 H)", "note": "Its form is of a sort that usually isn't the lowest at this charge.", "r²SCAN": 35.4, "LAK": 35.2, "HSE06": 36.3}, {"member": "cell 8, site 115, Ga 46 (4 O and 1 H)", "note": "Its form leaves a lasting rearrangement of the film. Its form is of a sort that usually isn't the lowest at this charge.", "r²SCAN": 15.5, "LAK": 15.7, "HSE06": 16.4}, {"member": "cell 8, site 147, Ga 29 (4 O and 1 H)", "note": "Its form leaves a lasting rearrangement of the film. Its form is of a sort that usually isn't the lowest at this charge.", "r²SCAN": 11.5, "LAK": 11.7, "HSE06": 11.7}, {"member": "cell 8, site 72, Ga 69 (5 O and 1 H)", "note": "Its form is of a sort that usually isn't the lowest at this charge.", "r²SCAN": 26.9, "LAK": 27.2, "HSE06": 27.6}, {"member": "cell 8, site 95, Ga 41 (5 O and 1 H)", "note": "Its form is of a sort that usually isn't the lowest at this charge.", "r²SCAN": 32.0, "LAK": 32.5, "HSE06": 32.9}]}, {"quantity": "the size of ⁷¹Ga's C_Q at a metal with a share of the trapped electrons at charge −1 (with two electrons trapped on metals), in MHz", "methods_and_checks": ["Plane-wave PAW DFT in VASP 6.6.1, with the potentials In_d, Ga_d_GW, Zn, O and H, at 450 eV, in a periodic amorphous cell of about 72 metal atoms, made self-consistent at the one k-point (¼, ¼, ¼). Each run begins with a rough one in PBEsol, which in a charged cell gives a BRMIX warning, as it starts from neutral atoms. Every run is a single point at a structure that r²SCAN relaxed in our DFT code, in a cell that a learned potential had quenched. A defect's structure is a minimum from a search about one site. It needn't be the lowest there, nor its charge the stable one. The cell has one defect for about 100 O, and a uniform background cancels any charge. Its O are matched to the perfect film's by the least movement, which also names any vacant site, and a distance from the defect is from the nearest of that site and its H. r²SCAN and LAK are meta-GGAs, and HSE06 is a screened hybrid. A quadrupole coupling, as NMR sees it, is C_Q = eQV_zz/h, where V_zz is the largest principal value in size of the electric field gradient at the nucleus, with the atoms at rest and no spin. η is that tensor's asymmetry, from 0 to 1, and near 1 the sign of C_Q means little. Q is 2.85783 for ²H, −25.58 for ¹⁷O, 772 for ¹¹⁵In, 107 for ⁷¹Ga and 122 for ⁶⁷Zn, in mb (Pyykkö, Mol. The cores are frozen, so their polarisation is left out. The atoms described are any H, any hydroxyl's O, the nearest metal to any H on metal and, where electrons are trapped, the nearby metal or pair of metals whose spheres gain most s electrons in r²SCAN. Beside an H, those must also match the metals that hold the electrons in our DFT code. If that leaves no O or no metal, the most changed one is added, which is that within 4 Å whose 1s level the defect moves most, up or down. In, Ga and Zn count as bonded to O within 2.65, 2.35 and 2.5 Å, and to H within 2.45, 2.2 and 2.25, and H to O within 1.3. Against PySCF's r²SCAN with all electrons in 11 small molecules, the gradients at In, Ga and Zn were on average 10 to 12% too small with the usual potentials, and 2 to 4% with semicore ones, which free the next s and p shells. With either they were about 4% too small at O, and 3% too large at H. In four cells of amorphous InGaZnO₄, semicore potentials raised In's by 10%, Ga's by 9% and Zn's by 4%. No value here is corrected for that. In five defects' cells with the usual potentials, a cutoff of 600 eV or four k-points moved an element's in r²SCAN by under 1% on average. No larger cell was tried, and no second code has repeated a film. Against seven measured couplings of Zn, Ga and O in crystalline oxides and hydroxides, r²SCAN's median miss was 20%, which misses our bar of 15%, LAK's 20% and HSE06's 18%. r²SCAN's were 20 to 26% too small at three Ga, 43% at the one Zn, and up to 17% too large at three O. With semicore potentials, which we tried afterwards, its median miss was 18%. We found none at In or H, or in a film."], "members": [{"note": "Its form leaves a lasting rearrangement of the film. Its form is of a sort that in HSE06 is almost never as stable as charge +1, except in Ga-rich films with no In.", "r²SCAN": 27.6, "LAK": 29.5, "HSE06": 28.5}, {"note": "Its form leaves a lasting rearrangement of the film. Its form is of a sort that in HSE06 is almost never as stable as charge +1, except in Ga-rich films with no In."}, {"note": "Its form is of a sort that in HSE06 is almost never as stable as charge +1, except in Ga-rich films with no In.", "r²SCAN": 14.1, "LAK": 15.1, "HSE06": 14.4}, {"member": "cell 4, site 100, Ga 63 (3 O)", "note": "Its form leaves a lasting rearrangement of the film. Its form is of a sort that in HSE06 is almost never as stable as charge +1, except in Ga-rich films with no In.", "r²SCAN": 21.0, "HSE06": 21.7}, {"member": "cell 4, site 93, Ga 67 (3 O)", "note": "Its form leaves a lasting rearrangement of the film. Its form lies over another that a wider search found at its site. Its form is of a sort that in HSE06 is almost never as stable as charge +1, except in Ga-rich films with no In.", "r²SCAN": 17.1, "LAK": 17.7, "HSE06": 17.8}, {"member": "cell 5, site 73, Ga 61 (3 O)", "note": "Its form leaves a lasting rearrangement of the film. Its form is of a sort that in HSE06 is almost never as stable as charge +1, except in Ga-rich films with no In.", "r²SCAN": 17.2, "LAK": 18.6, "HSE06": 18.5}, {"member": "cell 5, site 73, Ga 71 (3 O)", "note": "Its form leaves a lasting rearrangement of the film. Its form is of a sort that in HSE06 is almost never as stable as charge +1, except in Ga-rich films with no In.", "r²SCAN": 14.8, "LAK": 16.3, "HSE06": 15.6}, {"member": "cell 5, site 92, Ga 26 (3 O)", "note": "Its form leaves a lasting rearrangement of the film. Its form is of a sort that in HSE06 is almost never as stable as charge +1, except in Ga-rich films with no In.", "r²SCAN": 27.9, "LAK": 28.3, "HSE06": 28.5}, {"note": "Its form is of a sort that in HSE06 is almost never as stable as charge +1, except in Ga-rich films with no In."}, {"member": "cell 6, site 160, Ga 42 (3 O)", "note": "Its form lies over another that a wider search found at its site. Its form is of a sort that in HSE06 is almost never as stable as charge +1, except in Ga-rich films with no In.", "LAK": 25.8, "HSE06": 25.7}, {"member": "cell 6, site 92, Ga 32 (3 O)", "note": "Its form is of a sort that in HSE06 is almost never as stable as charge +1, except in Ga-rich films with no In.", "r²SCAN": 29.4, "LAK": 31.3, "HSE06": 30.6}, {"member": "cell 7, site 105, Ga 45 (3 O)", "note": "Its form leaves a lasting rearrangement of the film. Its form is of a sort that in HSE06 is almost never as stable as charge +1, except in Ga-rich films with no In.", "r²SCAN": 27.2, "LAK": 28.3, "HSE06": 28.2}, {"note": "Its form leaves a lasting rearrangement of the film. Its form is of a sort that in HSE06 is almost never as stable as charge +1, except in Ga-rich films with no In."}, {"member": "cell 7, site 89, Ga 44 (3 O)", "note": "Its form is of a sort that in HSE06 is almost never as stable as charge +1, except in Ga-rich films with no In."}, {"member": "cell 8, site 115, Ga 27 (3 O)", "note": "Its form leaves a lasting rearrangement of the film. Its form is of a sort that in HSE06 is almost never as stable as charge +1, except in Ga-rich films with no In. Its form relaxes to another structure in HSE06.", "r²SCAN": 29.9, "LAK": 30.5, "HSE06": 30.7}, {"member": "cell 8, site 147, Ga 27 (3 O)", "note": "Its form leaves a lasting rearrangement of the film. Its form lies over another that a wider search found at its site. Its form is of a sort that in HSE06 is almost never as stable as charge +1, except in Ga-rich films with no In.", "r²SCAN": 12.9, "LAK": 13.6, "HSE06": 13.3}, {"member": "cell 8, site 72, Ga 42 (4 O)", "note": "Its form leaves a lasting rearrangement of the film. Its form is of a sort that in HSE06 is almost never as stable as charge +1, except in Ga-rich films with no In.", "r²SCAN": 13.3, "LAK": 14.7, "HSE06": 14.1}, {"member": "cell 8, site 72, Ga 52 (3 O)", "note": "Its form leaves a lasting rearrangement of the film. Its form is of a sort that in HSE06 is almost never as stable as charge +1, except in Ga-rich films with no In.", "r²SCAN": 30.9, "LAK": 32.5, "HSE06": 32.2}, {"member": "cell 8, site 95, Ga 41 (3 O)", "note": "Its form leaves a lasting rearrangement of the film. Its form lies over another that a wider search found at its site. Its form is of a sort that in HSE06 is almost never as stable as charge +1, except in Ga-rich films with no In.", "r²SCAN": 37.2, "LAK": 39.0, "HSE06": 38.4}]}, {"quantity": "the size of ⁷¹Ga's C_Q at the most changed metal within 4 Å at charge +1, in MHz", "methods_and_checks": ["Plane-wave PAW DFT in VASP 6.6.1, with the potentials In_d, Ga_d_GW, Zn, O and H, at 450 eV, in a periodic amorphous cell of about 72 metal atoms, made self-consistent at the one k-point (¼, ¼, ¼). Each run begins with a rough one in PBEsol, which in a charged cell gives a BRMIX warning, as it starts from neutral atoms. Every run is a single point at a structure that r²SCAN relaxed in our DFT code, in a cell that a learned potential had quenched. A defect's structure is a minimum from a search about one site. It needn't be the lowest there, nor its charge the stable one. The cell has one defect for about 100 O, and a uniform background cancels any charge. Its O are matched to the perfect film's by the least movement, which also names any vacant site, and a distance from the defect is from the nearest of that site and its H. r²SCAN and LAK are meta-GGAs, and HSE06 is a screened hybrid. A quadrupole coupling, as NMR sees it, is C_Q = eQV_zz/h, where V_zz is the largest principal value in size of the electric field gradient at the nucleus, with the atoms at rest and no spin. η is that tensor's asymmetry, from 0 to 1, and near 1 the sign of C_Q means little. Q is 2.85783 for ²H, −25.58 for ¹⁷O, 772 for ¹¹⁵In, 107 for ⁷¹Ga and 122 for ⁶⁷Zn, in mb (Pyykkö, Mol. The cores are frozen, so their polarisation is left out. The atoms described are any H, any hydroxyl's O, the nearest metal to any H on metal and, where electrons are trapped, the nearby metal or pair of metals whose spheres gain most s electrons in r²SCAN. Beside an H, those must also match the metals that hold the electrons in our DFT code. If that leaves no O or no metal, the most changed one is added, which is that within 4 Å whose 1s level the defect moves most, up or down. In, Ga and Zn count as bonded to O within 2.65, 2.35 and 2.5 Å, and to H within 2.45, 2.2 and 2.25, and H to O within 1.3. Against PySCF's r²SCAN with all electrons in 11 small molecules, the gradients at In, Ga and Zn were on average 10 to 12% too small with the usual potentials, and 2 to 4% with semicore ones, which free the next s and p shells. With either they were about 4% too small at O, and 3% too large at H. In four cells of amorphous InGaZnO₄, semicore potentials raised In's by 10%, Ga's by 9% and Zn's by 4%. No value here is corrected for that. In five defects' cells with the usual potentials, a cutoff of 600 eV or four k-points moved an element's in r²SCAN by under 1% on average. No larger cell was tried, and no second code has repeated a film. Against seven measured couplings of Zn, Ga and O in crystalline oxides and hydroxides, r²SCAN's median miss was 20%, which misses our bar of 15%, LAK's 20% and HSE06's 18%. r²SCAN's were 20 to 26% too small at three Ga, 43% at the one Zn, and up to 17% too large at three O. With semicore potentials, which we tried afterwards, its median miss was 18%. We found none at In or H, or in a film."], "members": [{"note": "Its form leaves a lasting rearrangement of the film.", "r²SCAN": 14.8, "LAK": 15.1, "HSE06": 15.3}, {"member": "cell 1, site 140, Ga 55 (5 O)", "note": "Its form leaves a lasting rearrangement of the film.", "r²SCAN": 19.7, "LAK": 20.0, "HSE06": 20.3}, {"r²SCAN": 26.1, "LAK": 26.5, "HSE06": 26.9}, {"member": "cell 2, site 159, Ga 43 (4 O)", "note": "Its form leaves a lasting rearrangement of the film.", "r²SCAN": 6.8, "LAK": 6.8, "HSE06": 7.1}, {"note": "Its form lies over another that a wider search found at its site."}, {"member": "cell 2, site 166, Ga 48 (5 O)", "r²SCAN": 11.2, "LAK": 11.4, "HSE06": 11.7}, {"member": "cell 3, site 88, Ga 68 (5 O)", "r²SCAN": 21.3, "LAK": 21.7, "HSE06": 22.1}, {"r²SCAN": 20.2, "LAK": 20.6, "HSE06": 20.8}, {"member": "cell 5, site 87, Ga 48 (4 O)", "r²SCAN": 17.2, "LAK": 17.1, "HSE06": 17.6}, {"member": "cell 5, site 92, Ga 24 (5 O)", "r²SCAN": 12.3, "LAK": 12.4, "HSE06": 12.7}, {"member": "cell 6, site 160, Ga 65 (4 O)", "r²SCAN": 27.5, "LAK": 27.6, "HSE06": 28.3}, {"member": "cell 6, site 169, Ga 37 (5 O)", "r²SCAN": 17.6, "LAK": 17.9, "HSE06": 18.3}, {"member": "cell 6, site 92, Ga 36 (4 O)", "note": "Its form leaves a lasting rearrangement of the film.", "r²SCAN": 29.7, "LAK": 29.8, "HSE06": 30.8}, {"member": "cell 7, site 105, Ga 46 (4 O)", "LAK": 16.1, "HSE06": 16.7}, {"member": "cell 7, site 124, Ga 30 (4 O)", "note": "Its form leaves a lasting rearrangement of the film.", "r²SCAN": 9.5, "LAK": 9.6, "HSE06": 9.9}, {"r²SCAN": 25.1, "LAK": 25.6, "HSE06": 26.1}, {"member": "cell 7, site 89, Ga 48 (4 O)", "note": "Its form lies over another that a wider search found at its site.", "r²SCAN": 22.7, "LAK": 22.8, "HSE06": 24.0}, {"member": "cell 8, site 115, Ga 46 (4 O)", "r²SCAN": 13.3, "LAK": 13.3}, {"member": "cell 8, site 147, Ga 67 (4 O)", "r²SCAN": 14.9, "LAK": 14.8, "HSE06": 15.3}, {"member": "cell 8, site 72, Ga 68 (5 O)", "r²SCAN": 34.1, "LAK": 34.7, "HSE06": 35.0}]}, {"quantity": "the size of ²H's C_Q at an H on metal at charge −1, in MHz", "methods_and_checks": ["Plane-wave PAW DFT in VASP 6.6.1, with the potentials In_d, Ga_d_GW, Zn, O and H, at 450 eV, in a periodic amorphous cell of about 72 metal atoms, made self-consistent at the one k-point (¼, ¼, ¼). Each run begins with a rough one in PBEsol, which in a charged cell gives a BRMIX warning, as it starts from neutral atoms. Every run is a single point at a structure that r²SCAN relaxed in our DFT code, in a cell that a learned potential had quenched. A defect's structure is a minimum from a search about one site. It needn't be the lowest there, nor its charge the stable one. The cell has one defect for about 100 O, and a uniform background cancels any charge. Its O are matched to the perfect film's by the least movement, which also names any vacant site, and a distance from the defect is from the nearest of that site and its H. r²SCAN and LAK are meta-GGAs, and HSE06 is a screened hybrid. A quadrupole coupling, as NMR sees it, is C_Q = eQV_zz/h, where V_zz is the largest principal value in size of the electric field gradient at the nucleus, with the atoms at rest and no spin. η is that tensor's asymmetry, from 0 to 1, and near 1 the sign of C_Q means little. Q is 2.85783 for ²H, −25.58 for ¹⁷O, 772 for ¹¹⁵In, 107 for ⁷¹Ga and 122 for ⁶⁷Zn, in mb (Pyykkö, Mol. The cores are frozen, so their polarisation is left out. The atoms described are any H, any hydroxyl's O, the nearest metal to any H on metal and, where electrons are trapped, the nearby metal or pair of metals whose spheres gain most s electrons in r²SCAN. Beside an H, those must also match the metals that hold the electrons in our DFT code. If that leaves no O or no metal, the most changed one is added, which is that within 4 Å whose 1s level the defect moves most, up or down. In, Ga and Zn count as bonded to O within 2.65, 2.35 and 2.5 Å, and to H within 2.45, 2.2 and 2.25, and H to O within 1.3. Against PySCF's r²SCAN with all electrons in 11 small molecules, the gradients at In, Ga and Zn were on average 10 to 12% too small with the usual potentials, and 2 to 4% with semicore ones, which free the next s and p shells. With either they were about 4% too small at O, and 3% too large at H. In four cells of amorphous InGaZnO₄, semicore potentials raised In's by 10%, Ga's by 9% and Zn's by 4%. No value here is corrected for that. In five defects' cells with the usual potentials, a cutoff of 600 eV or four k-points moved an element's in r²SCAN by under 1% on average. No larger cell was tried, and no second code has repeated a film. Against seven measured couplings of Zn, Ga and O in crystalline oxides and hydroxides, r²SCAN's median miss was 20%, which misses our bar of 15%, LAK's 20% and HSE06's 18%. r²SCAN's were 20 to 26% too small at three Ga, 43% at the one Zn, and up to 17% too large at three O. With semicore potentials, which we tried afterwards, its median miss was 18%. We found none at In or H, or in a film."], "members": [{"note": "Its form is of a sort that usually isn't the lowest at this charge.", "r²SCAN": 0.082, "LAK": 0.085, "HSE06": 0.083}, {"note": "Its form is of a sort that usually isn't the lowest at this charge.", "r²SCAN": 0.067, "LAK": 0.07, "HSE06": 0.069}, {"note": "Its form is of a sort that usually isn't the lowest at this charge.", "r²SCAN": 0.055, "LAK": 0.058, "HSE06": 0.057}, {"note": "Its form leaves a lasting rearrangement of the film. Its form is of a sort that usually isn't the lowest at this charge.", "r²SCAN": 0.087, "LAK": 0.092, "HSE06": 0.088}, {"note": "Its form is of a sort that usually isn't the lowest at this charge.", "r²SCAN": 0.072, "LAK": 0.074, "HSE06": 0.075}, {"note": "Its form leaves a lasting rearrangement of the film. Its form is of a sort that usually isn't the lowest at this charge.", "r²SCAN": 0.08, "LAK": 0.083, "HSE06": 0.082}, {"note": "Its form is of a sort that usually isn't the lowest at this charge.", "r²SCAN": 0.076, "LAK": 0.079, "HSE06": 0.078}, {"note": "Its form is of a sort that usually isn't the lowest at this charge.", "r²SCAN": 0.089, "LAK": 0.093, "HSE06": 0.09}, {"note": "Its form is of a sort that usually isn't the lowest at this charge.", "r²SCAN": 0.051, "LAK": 0.053, "HSE06": 0.053}, {"note": "Its form lies over another that a wider search found at its site. Its form is of a sort that usually isn't the lowest at this charge.", "r²SCAN": 0.063, "LAK": 0.065, "HSE06": 0.065}, {"note": "Its form is of a sort that usually isn't the lowest at this charge.", "r²SCAN": 0.035, "LAK": 0.036, "HSE06": 0.037}, {"note": "Its form is of a sort that usually isn't the lowest at this charge.", "r²SCAN": 0.068, "LAK": 0.07, "HSE06": 0.07}, {"note": "Its form is of a sort that usually isn't the lowest at this charge.", "r²SCAN": 0.075, "LAK": 0.078, "HSE06": 0.077}, {"note": "Its form leaves a lasting rearrangement of the film. Its form is of a sort that usually isn't the lowest at this charge.", "r²SCAN": 0.069, "LAK": 0.071, "HSE06": 0.071}, {"note": "Its form is of a sort that usually isn't the lowest at this charge.", "r²SCAN": 0.082, "LAK": 0.086, "HSE06": 0.083}, {"note": "Its form leaves a lasting rearrangement of the film. Its form is of a sort that usually isn't the lowest at this charge.", "r²SCAN": 0.04, "LAK": 0.042, "HSE06": 0.042}, {"note": "Its form is of a sort that usually isn't the lowest at this charge.", "r²SCAN": 0.045, "LAK": 0.047, "HSE06": 0.047}, {"note": "Its form leaves a lasting rearrangement of the film. Its form is of a sort that usually isn't the lowest at this charge.", "r²SCAN": 0.078, "LAK": 0.081, "HSE06": 0.081}, {"note": "Its form is of a sort that usually isn't the lowest at this charge.", "r²SCAN": 0.036, "LAK": 0.037, "HSE06": 0.036}, {"note": "Its form leaves a lasting rearrangement of the film. Its form is of a sort that usually isn't the lowest at this charge.", "r²SCAN": 0.082, "LAK": 0.085, "HSE06": 0.083}, {"note": "Its form is of a sort that usually isn't the lowest at this charge.", "r²SCAN": 0.056, "LAK": 0.059, "HSE06": 0.057}, {"note": "Its form is of a sort that usually isn't the lowest at this charge.", "r²SCAN": 0.044, "LAK": 0.045, "HSE06": 0.045}, {"note": "Its form is of a sort that usually isn't the lowest at this charge.", "r²SCAN": 0.075, "LAK": 0.078, "HSE06": 0.075}, {"note": "Its form is of a sort that usually isn't the lowest at this charge.", "r²SCAN": 0.095, "LAK": 0.099, "HSE06": 0.096}, {"note": "Its form leaves a lasting rearrangement of the film. Its form is of a sort that usually isn't the lowest at this charge.", "r²SCAN": 0.079, "LAK": 0.083, "HSE06": 0.08}, {"note": "Its form is of a sort that usually isn't the lowest at this charge.", "r²SCAN": 0.061, "LAK": 0.064, "HSE06": 0.062}, {"note": "Its form is of a sort that usually isn't the lowest at this charge.", "r²SCAN": 0.039, "LAK": 0.041, "HSE06": 0.041}, {"note": "Its form is of a sort that usually isn't the lowest at this charge.", "r²SCAN": 0.088, "LAK": 0.092, "HSE06": 0.088}, {"note": "Its form leaves a lasting rearrangement of the film. Its form is of a sort that usually isn't the lowest at this charge.", "r²SCAN": 0.043, "LAK": 0.045, "HSE06": 0.045}, {"note": "Its form leaves a lasting rearrangement of the film. Its form is of a sort that usually isn't the lowest at this charge.", "r²SCAN": 0.091, "LAK": 0.094, "HSE06": 0.094}, {"note": "Its form is of a sort that usually isn't the lowest at this charge.", "r²SCAN": 0.06, "LAK": 0.063, "HSE06": 0.062}, {"note": "Its form is of a sort that usually isn't the lowest at this charge.", "r²SCAN": 0.053, "LAK": 0.055, "HSE06": 0.053}], "agreement": {"margin": 0.002, "all methods": {"on_each_member's_sign": {"agree": 32, "disagree": 0}, "on_each_pair's_order": {"agree": 454, "disagree": 0}}, "LAK against r²SCAN": {"on_each_member's_sign": {"agree": 32, "disagree": 0}, "on_each_pair's_order": {"agree": 461, "disagree": 0, "too_close_to_tell": 35}, "mean_difference": 0.00272, "mean_absolute_difference_as_percent_of_the_mean_size": 4.1, "mean_absolute_difference_in_changes_between_members_as_percent_of_their_mean_size": 5.0}, "HSE06 against r²SCAN": {"on_each_member's_sign": {"agree": 32, "disagree": 0}, "on_each_pair's_order": {"agree": 459, "disagree": 0, "too_close_to_tell": 37}, "mean_difference": 0.00153, "mean_absolute_difference_as_percent_of_the_mean_size": 2.3, "mean_absolute_difference_in_changes_between_members_as_percent_of_their_mean_size": 4.4}}}, {"quantity": "the size of ²H's C_Q at a hydroxyl's H at charge −1 (with two electrons trapped on metals), in MHz", "methods_and_checks": ["Plane-wave PAW DFT in VASP 6.6.1, with the potentials In_d, Ga_d_GW, Zn, O and H, at 450 eV, in a periodic amorphous cell of about 72 metal atoms, made self-consistent at the one k-point (¼, ¼, ¼). Each run begins with a rough one in PBEsol, which in a charged cell gives a BRMIX warning, as it starts from neutral atoms. Every run is a single point at a structure that r²SCAN relaxed in our DFT code, in a cell that a learned potential had quenched. A defect's structure is a minimum from a search about one site. It needn't be the lowest there, nor its charge the stable one. The cell has one defect for about 100 O, and a uniform background cancels any charge. Its O are matched to the perfect film's by the least movement, which also names any vacant site, and a distance from the defect is from the nearest of that site and its H. r²SCAN and LAK are meta-GGAs, and HSE06 is a screened hybrid. A quadrupole coupling, as NMR sees it, is C_Q = eQV_zz/h, where V_zz is the largest principal value in size of the electric field gradient at the nucleus, with the atoms at rest and no spin. η is that tensor's asymmetry, from 0 to 1, and near 1 the sign of C_Q means little. Q is 2.85783 for ²H, −25.58 for ¹⁷O, 772 for ¹¹⁵In, 107 for ⁷¹Ga and 122 for ⁶⁷Zn, in mb (Pyykkö, Mol. The cores are frozen, so their polarisation is left out. The atoms described are any H, any hydroxyl's O, the nearest metal to any H on metal and, where electrons are trapped, the nearby metal or pair of metals whose spheres gain most s electrons in r²SCAN. Beside an H, those must also match the metals that hold the electrons in our DFT code. If that leaves no O or no metal, the most changed one is added, which is that within 4 Å whose 1s level the defect moves most, up or down. In, Ga and Zn count as bonded to O within 2.65, 2.35 and 2.5 Å, and to H within 2.45, 2.2 and 2.25, and H to O within 1.3. Against PySCF's r²SCAN with all electrons in 11 small molecules, the gradients at In, Ga and Zn were on average 10 to 12% too small with the usual potentials, and 2 to 4% with semicore ones, which free the next s and p shells. With either they were about 4% too small at O, and 3% too large at H. In four cells of amorphous InGaZnO₄, semicore potentials raised In's by 10%, Ga's by 9% and Zn's by 4%. No value here is corrected for that. In five defects' cells with the usual potentials, a cutoff of 600 eV or four k-points moved an element's in r²SCAN by under 1% on average. No larger cell was tried, and no second code has repeated a film. Against seven measured couplings of Zn, Ga and O in crystalline oxides and hydroxides, r²SCAN's median miss was 20%, which misses our bar of 15%, LAK's 20% and HSE06's 18%. r²SCAN's were 20 to 26% too small at three Ga, 43% at the one Zn, and up to 17% too large at three O. With semicore potentials, which we tried afterwards, its median miss was 18%. We found none at In or H, or in a film."], "members": [{"note": "Its form leaves a lasting rearrangement of the film. Its form is of a sort that in HSE06 is almost never as stable as charge +1, except in Ga-rich films with no In.", "r²SCAN": 0.246, "LAK": 0.245, "HSE06": 0.248}, {"note": "Its form lies over another that a wider search found at its site. Its form is of a sort that in HSE06 is almost never as stable as charge +1, except in Ga-rich films with no In.", "r²SCAN": 0.293, "LAK": 0.293, "HSE06": 0.295}, {"note": "Its form leaves a lasting rearrangement of the film. Its form is of a sort that in HSE06 is almost never as stable as charge +1, except in Ga-rich films with no In."}, {"note": "Its form leaves a lasting rearrangement of the film. Its form is of a sort that in HSE06 is almost never as stable as charge +1, except in Ga-rich films with no In.", "HSE06": 0.243}, {"note": "Its form leaves a lasting rearrangement of the film. Its form is of a sort that in HSE06 is almost never as stable as charge +1, except in Ga-rich films with no In.", "r²SCAN": 0.26, "LAK": 0.26, "HSE06": 0.262}, {"note": "Its form is shallow in r²SCAN, and may ionise in a larger cell. Its form leaves a lasting rearrangement of the film. Its form is of a sort that in HSE06 is almost never as stable as charge +1, except in Ga-rich films with no In.", "r²SCAN": 0.279, "LAK": 0.278, "HSE06": 0.28}, {"note": "Its form is of a sort that in HSE06 is almost never as stable as charge +1, except in Ga-rich films with no In.", "r²SCAN": 0.219}, {"note": "Its form is shallow in r²SCAN, and may ionise in a larger cell. Its form is of a sort that in HSE06 is almost never as stable as charge +1, except in Ga-rich films with no In.", "r²SCAN": 0.277, "LAK": 0.276, "HSE06": 0.279}, {"note": "Its form is of a sort that in HSE06 is almost never as stable as charge +1, except in Ga-rich films with no In."}, {"note": "Its form leaves a lasting rearrangement of the film. Its form is of a sort that in HSE06 is almost never as stable as charge +1, except in Ga-rich films with no In.", "r²SCAN": 0.206, "LAK": 0.204, "HSE06": 0.208}, {"note": "Its form leaves a lasting rearrangement of the film. Its form is of a sort that in HSE06 is almost never as stable as charge +1, except in Ga-rich films with no In.", "r²SCAN": 0.217, "LAK": 0.214}, {"note": "Its form leaves a lasting rearrangement of the film. Its form is of a sort that in HSE06 is almost never as stable as charge +1, except in Ga-rich films with no In.", "r²SCAN": 0.277, "LAK": 0.277, "HSE06": 0.279}, {"note": "Its form leaves a lasting rearrangement of the film. Its form is of a sort that in HSE06 is almost never as stable as charge +1, except in Ga-rich films with no In.", "r²SCAN": 0.203, "LAK": 0.2, "HSE06": 0.204}, {"note": "Its form leaves a lasting rearrangement of the film. Its form lies over another that a wider search found at its site. Its form is of a sort that in HSE06 is almost never as stable as charge +1, except in Ga-rich films with no In.", "r²SCAN": 0.198, "LAK": 0.196, "HSE06": 0.199}, {"note": "Its form is of a sort that in HSE06 is almost never as stable as charge +1, except in Ga-rich films with no In.", "r²SCAN": 0.26, "LAK": 0.259, "HSE06": 0.262}, {"note": "Its form leaves a lasting rearrangement of the film. Its form lies over another that a wider search found at its site. Its form is of a sort that in HSE06 is almost never as stable as charge +1, except in Ga-rich films with no In.", "r²SCAN": 0.263, "LAK": 0.263, "HSE06": 0.265}, {"note": "Its form leaves a lasting rearrangement of the film. Its form is of a sort that in HSE06 is almost never as stable as charge +1, except in Ga-rich films with no In.", "r²SCAN": 0.06, "LAK": 0.054, "HSE06": 0.058}, {"note": "Its form leaves a lasting rearrangement of the film. Its form is of a sort that in HSE06 is almost never as stable as charge +1, except in Ga-rich films with no In.", "r²SCAN": 0.27, "LAK": 0.269, "HSE06": 0.272}, {"note": "Its form leaves a lasting rearrangement of the film. Its form is of a sort that in HSE06 is almost never as stable as charge +1, except in Ga-rich films with no In."}, {"note": "Its form is of a sort that in HSE06 is almost never as stable as charge +1, except in Ga-rich films with no In.", "r²SCAN": 0.272, "LAK": 0.272, "HSE06": 0.274}, {"note": "Its form leaves a lasting rearrangement of the film. Its form is of a sort that in HSE06 is almost never as stable as charge +1, except in Ga-rich films with no In.", "r²SCAN": 0.274, "LAK": 0.274, "HSE06": 0.276}, {"note": "Its form is of a sort that in HSE06 is almost never as stable as charge +1, except in Ga-rich films with no In."}, {"note": "Its form lies over another that a wider search found at its site. Its form is of a sort that in HSE06 is almost never as stable as charge +1, except in Ga-rich films with no In.", "r²SCAN": 0.262, "LAK": 0.261, "HSE06": 0.263}, {"note": "Its form is shallow in r²SCAN, and may ionise in a larger cell. Its form is of a sort that in HSE06 is almost never as stable as charge +1, except in Ga-rich films with no In.", "HSE06": 0.243}, {"note": "Its form is of a sort that in HSE06 is almost never as stable as charge +1, except in Ga-rich films with no In.", "r²SCAN": 0.122, "LAK": 0.115, "HSE06": 0.122}, {"note": "Its form leaves a lasting rearrangement of the film. Its form is of a sort that in HSE06 is almost never as stable as charge +1, except in Ga-rich films with no In."}, {"note": "Its form is shallow in r²SCAN, and may ionise in a larger cell. Its form is of a sort that in HSE06 is almost never as stable as charge +1, except in Ga-rich films with no In.", "r²SCAN": 0.249, "LAK": 0.248, "HSE06": 0.25}, {"note": "Its form leaves a lasting rearrangement of the film. Its form is of a sort that in HSE06 is almost never as stable as charge +1, except in Ga-rich films with no In."}, {"note": "Its form is of a sort that in HSE06 is almost never as stable as charge +1, except in Ga-rich films with no In."}, {"note": "Its form leaves a lasting rearrangement of the film. Its form is of a sort that in HSE06 is almost never as stable as charge +1, except in Ga-rich films with no In. Its form relaxes to another structure in HSE06.", "HSE06": 0.256}, {"note": "Its form leaves a lasting rearrangement of the film. Its form lies over another that a wider search found at its site. Its form is of a sort that in HSE06 is almost never as stable as charge +1, except in Ga-rich films with no In.", "r²SCAN": 0.244, "LAK": 0.243, "HSE06": 0.246}, {"note": "Its form leaves a lasting rearrangement of the film. Its form is of a sort that in HSE06 is almost never as stable as charge +1, except in Ga-rich films with no In.", "LAK": 0.184}, {"note": "Its form leaves a lasting rearrangement of the film. Its form lies over another that a wider search found at its site. Its form is of a sort that in HSE06 is almost never as stable as charge +1, except in Ga-rich films with no In.", "r²SCAN": 0.266, "LAK": 0.266, "HSE06": 0.268}]}, {"quantity": "the size of ²H's C_Q at a hydroxyl's H at charge +1, in MHz", "methods_and_checks": ["Plane-wave PAW DFT in VASP 6.6.1, with the potentials In_d, Ga_d_GW, Zn, O and H, at 450 eV, in a periodic amorphous cell of about 72 metal atoms, made self-consistent at the one k-point (¼, ¼, ¼). Each run begins with a rough one in PBEsol, which in a charged cell gives a BRMIX warning, as it starts from neutral atoms. Every run is a single point at a structure that r²SCAN relaxed in our DFT code, in a cell that a learned potential had quenched. A defect's structure is a minimum from a search about one site. It needn't be the lowest there, nor its charge the stable one. The cell has one defect for about 100 O, and a uniform background cancels any charge. Its O are matched to the perfect film's by the least movement, which also names any vacant site, and a distance from the defect is from the nearest of that site and its H. r²SCAN and LAK are meta-GGAs, and HSE06 is a screened hybrid. A quadrupole coupling, as NMR sees it, is C_Q = eQV_zz/h, where V_zz is the largest principal value in size of the electric field gradient at the nucleus, with the atoms at rest and no spin. η is that tensor's asymmetry, from 0 to 1, and near 1 the sign of C_Q means little. Q is 2.85783 for ²H, −25.58 for ¹⁷O, 772 for ¹¹⁵In, 107 for ⁷¹Ga and 122 for ⁶⁷Zn, in mb (Pyykkö, Mol. The cores are frozen, so their polarisation is left out. The atoms described are any H, any hydroxyl's O, the nearest metal to any H on metal and, where electrons are trapped, the nearby metal or pair of metals whose spheres gain most s electrons in r²SCAN. Beside an H, those must also match the metals that hold the electrons in our DFT code. If that leaves no O or no metal, the most changed one is added, which is that within 4 Å whose 1s level the defect moves most, up or down. In, Ga and Zn count as bonded to O within 2.65, 2.35 and 2.5 Å, and to H within 2.45, 2.2 and 2.25, and H to O within 1.3. Against PySCF's r²SCAN with all electrons in 11 small molecules, the gradients at In, Ga and Zn were on average 10 to 12% too small with the usual potentials, and 2 to 4% with semicore ones, which free the next s and p shells. With either they were about 4% too small at O, and 3% too large at H. In four cells of amorphous InGaZnO₄, semicore potentials raised In's by 10%, Ga's by 9% and Zn's by 4%. No value here is corrected for that. In five defects' cells with the usual potentials, a cutoff of 600 eV or four k-points moved an element's in r²SCAN by under 1% on average. No larger cell was tried, and no second code has repeated a film. Against seven measured couplings of Zn, Ga and O in crystalline oxides and hydroxides, r²SCAN's median miss was 20%, which misses our bar of 15%, LAK's 20% and HSE06's 18%. r²SCAN's were 20 to 26% too small at three Ga, 43% at the one Zn, and up to 17% too large at three O. With semicore potentials, which we tried afterwards, its median miss was 18%. We found none at In or H, or in a film."], "members": [{"note": "Its form leaves a lasting rearrangement of the film.", "r²SCAN": 0.224, "LAK": 0.222, "HSE06": 0.224}, {"note": "Its form leaves a lasting rearrangement of the film.", "r²SCAN": 0.268, "LAK": 0.267, "HSE06": 0.269}, {"r²SCAN": 0.198, "LAK": 0.195, "HSE06": 0.198}, {"r²SCAN": 0.244, "LAK": 0.243, "HSE06": 0.245}, {"note": "Its form leaves a lasting rearrangement of the film.", "r²SCAN": 0.193, "LAK": 0.19, "HSE06": 0.193}, {"note": "Its form lies over another that a wider search found at its site."}, {"r²SCAN": 0.288, "LAK": 0.288, "HSE06": 0.289}, {"note": "Its form lies over another that a wider search found at its site.", "r²SCAN": 0.228, "LAK": 0.227}, {"r²SCAN": 0.188, "LAK": 0.185, "HSE06": 0.188}, {"note": "Its form leaves a lasting rearrangement of the film.", "r²SCAN": 0.205, "LAK": 0.203, "HSE06": 0.205}, {"r²SCAN": 0.288, "LAK": 0.288, "HSE06": 0.29}, {"note": "Its form leaves a lasting rearrangement of the film. Its form lies over another that a wider search found at its site."}, {"note": "Its form leaves a lasting rearrangement of the film.", "r²SCAN": 0.277, "LAK": 0.277, "HSE06": 0.278}, {"note": "Its form leaves a lasting rearrangement of the film.", "r²SCAN": 0.227, "LAK": 0.225, "HSE06": 0.228}, {"HSE06": 0.234}, {"r²SCAN": 0.185, "LAK": 0.182}, {"r²SCAN": 0.168, "LAK": 0.163, "HSE06": 0.168}, {"note": "Its form leaves a lasting rearrangement of the film.", "r²SCAN": 0.185, "LAK": 0.182, "HSE06": 0.185}, {"r²SCAN": 0.217, "LAK": 0.215}, {"r²SCAN": 0.277, "LAK": 0.276, "HSE06": 0.279}, {"note": "Its form leaves a lasting rearrangement of the film.", "r²SCAN": 0.174, "LAK": 0.172, "HSE06": 0.175}, {"note": "Its form leaves a lasting rearrangement of the film.", "r²SCAN": 0.264, "LAK": 0.264, "HSE06": 0.265}, {"r²SCAN": 0.201, "LAK": 0.198, "HSE06": 0.202}, {"note": "Its form lies over another that a wider search found at its site.", "r²SCAN": 0.26, "LAK": 0.26, "HSE06": 0.262}, {"r²SCAN": 0.169, "LAK": 0.168, "HSE06": 0.169}, {"r²SCAN": 0.264, "LAK": 0.263, "HSE06": 0.265}, {"r²SCAN": 0.181, "LAK": 0.178, "HSE06": 0.182}, {"note": "Its form relaxes to another structure in HSE06.", "r²SCAN": 0.272, "LAK": 0.272, "HSE06": 0.273}]}, {"quantity": "the size of ¹¹⁵In's C_Q at a metal with a share of the trapped electrons at charge −1 (with two electrons trapped on metals), in MHz", "methods_and_checks": ["Plane-wave PAW DFT in VASP 6.6.1, with the potentials In_d, Ga_d_GW, Zn, O and H, at 450 eV, in a periodic amorphous cell of about 72 metal atoms, made self-consistent at the one k-point (¼, ¼, ¼). Each run begins with a rough one in PBEsol, which in a charged cell gives a BRMIX warning, as it starts from neutral atoms. Every run is a single point at a structure that r²SCAN relaxed in our DFT code, in a cell that a learned potential had quenched. A defect's structure is a minimum from a search about one site. It needn't be the lowest there, nor its charge the stable one. The cell has one defect for about 100 O, and a uniform background cancels any charge. Its O are matched to the perfect film's by the least movement, which also names any vacant site, and a distance from the defect is from the nearest of that site and its H. r²SCAN and LAK are meta-GGAs, and HSE06 is a screened hybrid. A quadrupole coupling, as NMR sees it, is C_Q = eQV_zz/h, where V_zz is the largest principal value in size of the electric field gradient at the nucleus, with the atoms at rest and no spin. η is that tensor's asymmetry, from 0 to 1, and near 1 the sign of C_Q means little. Q is 2.85783 for ²H, −25.58 for ¹⁷O, 772 for ¹¹⁵In, 107 for ⁷¹Ga and 122 for ⁶⁷Zn, in mb (Pyykkö, Mol. The cores are frozen, so their polarisation is left out. The atoms described are any H, any hydroxyl's O, the nearest metal to any H on metal and, where electrons are trapped, the nearby metal or pair of metals whose spheres gain most s electrons in r²SCAN. Beside an H, those must also match the metals that hold the electrons in our DFT code. If that leaves no O or no metal, the most changed one is added, which is that within 4 Å whose 1s level the defect moves most, up or down. In, Ga and Zn count as bonded to O within 2.65, 2.35 and 2.5 Å, and to H within 2.45, 2.2 and 2.25, and H to O within 1.3. Against PySCF's r²SCAN with all electrons in 11 small molecules, the gradients at In, Ga and Zn were on average 10 to 12% too small with the usual potentials, and 2 to 4% with semicore ones, which free the next s and p shells. With either they were about 4% too small at O, and 3% too large at H. In four cells of amorphous InGaZnO₄, semicore potentials raised In's by 10%, Ga's by 9% and Zn's by 4%. No value here is corrected for that. In five defects' cells with the usual potentials, a cutoff of 600 eV or four k-points moved an element's in r²SCAN by under 1% on average. No larger cell was tried, and no second code has repeated a film. Against seven measured couplings of Zn, Ga and O in crystalline oxides and hydroxides, r²SCAN's median miss was 20%, which misses our bar of 15%, LAK's 20% and HSE06's 18%. r²SCAN's were 20 to 26% too small at three Ga, 43% at the one Zn, and up to 17% too large at three O. With semicore potentials, which we tried afterwards, its median miss was 18%. We found none at In or H, or in a film."], "members": [{"note": "Its form leaves a lasting rearrangement of the film. Its form is of a sort that in HSE06 is almost never as stable as charge +1, except in Ga-rich films with no In.", "r²SCAN": 263.0, "LAK": 277.0, "HSE06": 283.0}, {"member": "cell 1, site 140, In 0 (4 O)", "note": "Its form lies over another that a wider search found at its site. Its form is of a sort that in HSE06 is almost never as stable as charge +1, except in Ga-rich films with no In.", "r²SCAN": 313.0, "LAK": 316.0, "HSE06": 329.0}, {"member": "cell 1, site 140, In 22 (4 O)", "note": "Its form lies over another that a wider search found at its site. Its form is of a sort that in HSE06 is almost never as stable as charge +1, except in Ga-rich films with no In.", "r²SCAN": 261.0, "LAK": 267.0, "HSE06": 278.0}, {"note": "Its form leaves a lasting rearrangement of the film. Its form is of a sort that in HSE06 is almost never as stable as charge +1, except in Ga-rich films with no In."}, {"member": "cell 1, site 165, In 17 (5 O)", "note": "Its form leaves a lasting rearrangement of the film. Its form is of a sort that in HSE06 is almost never as stable as charge +1, except in Ga-rich films with no In.", "r²SCAN": 149.0, "LAK": 139.0, "HSE06": 156.0}, {"member": "cell 1, site 165, In 20 (5 O)", "note": "Its form leaves a lasting rearrangement of the film. Its form is of a sort that in HSE06 is almost never as stable as charge +1, except in Ga-rich films with no In.", "r²SCAN": 218.0, "LAK": 229.0, "HSE06": 230.0}, {"note": "Its form leaves a lasting rearrangement of the film. Its form is of a sort that in HSE06 is almost never as stable as charge +1, except in Ga-rich films with no In.", "r²SCAN": 424.0, "LAK": 436.0, "HSE06": 453.0}, {"member": "cell 2, site 159, In 20 (4 O)", "note": "Its form is shallow in r²SCAN, and may ionise in a larger cell. Its form leaves a lasting rearrangement of the film. Its form is of a sort that in HSE06 is almost never as stable as charge +1, except in Ga-rich films with no In.", "r²SCAN": 315.0, "LAK": 315.0, "HSE06": 331.0}, {"member": "cell 2, site 159, In 23 (4 O)", "note": "Its form is shallow in r²SCAN, and may ionise in a larger cell. Its form leaves a lasting rearrangement of the film. Its form is of a sort that in HSE06 is almost never as stable as charge +1, except in Ga-rich films with no In.", "r²SCAN": 225.0, "HSE06": 233.0}, {"note": "Its form is of a sort that in HSE06 is almost never as stable as charge +1, except in Ga-rich films with no In.", "r²SCAN": 334.0, "LAK": 344.0, "HSE06": 354.0}, {"member": "cell 2, site 166, In 0 (5 O)", "note": "Its form is shallow in r²SCAN, and may ionise in a larger cell. Its form is of a sort that in HSE06 is almost never as stable as charge +1, except in Ga-rich films with no In.", "LAK": 217.0, "HSE06": 225.0}, {"member": "cell 2, site 166, In 12 (4 O)", "note": "Its form is shallow in r²SCAN, and may ionise in a larger cell. Its form is of a sort that in HSE06 is almost never as stable as charge +1, except in Ga-rich films with no In.", "r²SCAN": 272.0, "LAK": 289.0, "HSE06": 296.0}, {"member": "cell 3, site 121, In 14 (4 O)", "note": "Its form is of a sort that in HSE06 is almost never as stable as charge +1, except in Ga-rich films with no In.", "r²SCAN": 476.0, "LAK": 489.0, "HSE06": 502.0}, {"member": "cell 3, site 121, In 16 (5 O)", "note": "Its form is of a sort that in HSE06 is almost never as stable as charge +1, except in Ga-rich films with no In.", "r²SCAN": 283.0, "LAK": 288.0, "HSE06": 297.0}, {"note": "Its form leaves a lasting rearrangement of the film. Its form is of a sort that in HSE06 is almost never as stable as charge +1, except in Ga-rich films with no In.", "r²SCAN": 327.0, "LAK": 338.0, "HSE06": 345.0}, {"member": "cell 3, site 88, In 14 (4 O)", "note": "Its form leaves a lasting rearrangement of the film. Its form is of a sort that in HSE06 is almost never as stable as charge +1, except in Ga-rich films with no In.", "r²SCAN": 344.0, "LAK": 357.0, "HSE06": 364.0}, {"member": "cell 3, site 88, In 16 (5 O)", "note": "Its form leaves a lasting rearrangement of the film. Its form is of a sort that in HSE06 is almost never as stable as charge +1, except in Ga-rich films with no In.", "LAK": 357.0, "HSE06": 361.0}, {"member": "cell 3, site 99, In 12 (4 O)", "note": "Its form leaves a lasting rearrangement of the film. Its form is of a sort that in HSE06 is almost never as stable as charge +1, except in Ga-rich films with no In.", "r²SCAN": 363.0, "LAK": 375.0}, {"member": "cell 3, site 99, In 19 (6 O)", "note": "Its form leaves a lasting rearrangement of the film. Its form is of a sort that in HSE06 is almost never as stable as charge +1, except in Ga-rich films with no In.", "r²SCAN": 328.0, "LAK": 339.0, "HSE06": 347.0}, {"member": "cell 4, site 100, In 8 (4 O)", "note": "Its form leaves a lasting rearrangement of the film. Its form is of a sort that in HSE06 is almost never as stable as charge +1, except in Ga-rich films with no In.", "r²SCAN": 321.0, "LAK": 330.0, "HSE06": 340.0}, {"note": "Its form leaves a lasting rearrangement of the film. Its form lies over another that a wider search found at its site. Its form is of a sort that in HSE06 is almost never as stable as charge +1, except in Ga-rich films with no In.", "r²SCAN": 346.0, "LAK": 357.0, "HSE06": 368.0}, {"note": "Its form leaves a lasting rearrangement of the film. Its form lies over another that a wider search found at its site. Its form is of a sort that in HSE06 is almost never as stable as charge +1, except in Ga-rich films with no In.", "r²SCAN": 259.0, "LAK": 273.0, "HSE06": 277.0}, {"note": "Its form is of a sort that in HSE06 is almost never as stable as charge +1, except in Ga-rich films with no In.", "r²SCAN": 151.0, "HSE06": 161.0}, {"note": "Its form is of a sort that in HSE06 is almost never as stable as charge +1, except in Ga-rich films with no In.", "r²SCAN": 316.0, "LAK": 329.0, "HSE06": 337.0}, {"member": "cell 4, site 93, In 4 (4 O)", "note": "Its form leaves a lasting rearrangement of the film. Its form lies over another that a wider search found at its site. Its form is of a sort that in HSE06 is almost never as stable as charge +1, except in Ga-rich films with no In.", "LAK": 422.0, "HSE06": 443.0}, {"member": "cell 4, site 93, from a search of the whole cell, In 19 (4 O)", "note": "Its form leaves a lasting rearrangement of the film. Its form is of a sort that in HSE06 is almost never as stable as charge +1, except in Ga-rich films with no In.", "r²SCAN": 421.0, "LAK": 432.0, "HSE06": 443.0}, {"member": "cell 4, site 93, from a search of the whole cell, In 6 (4 O)", "note": "Its form leaves a lasting rearrangement of the film. Its form is of a sort that in HSE06 is almost never as stable as charge +1, except in Ga-rich films with no In.", "r²SCAN": 198.0, "LAK": 210.0, "HSE06": 210.0}, {"member": "cell 5, site 80, In 17 (5 O)", "note": "Its form leaves a lasting rearrangement of the film. Its form is of a sort that in HSE06 is almost never as stable as charge +1, except in Ga-rich films with no In."}, {"member": "cell 5, site 80, In 5 (4 O)", "note": "Its form leaves a lasting rearrangement of the film. Its form is of a sort that in HSE06 is almost never as stable as charge +1, except in Ga-rich films with no In."}, {"member": "cell 5, site 87, In 12 (4 O)", "note": "Its form is of a sort that in HSE06 is almost never as stable as charge +1, except in Ga-rich films with no In.", "r²SCAN": 186.0, "LAK": 192.0, "HSE06": 198.0}, {"member": "cell 5, site 87, In 19 (4 O)", "note": "Its form is of a sort that in HSE06 is almost never as stable as charge +1, except in Ga-rich films with no In.", "r²SCAN": 339.0, "LAK": 350.0, "HSE06": 361.0}, {"member": "cell 5, site 92, In 22 (5 O)", "note": "Its form leaves a lasting rearrangement of the film. Its form is of a sort that in HSE06 is almost never as stable as charge +1, except in Ga-rich films with no In.", "r²SCAN": 255.0, "LAK": 270.0, "HSE06": 276.0}, {"note": "Its form is of a sort that in HSE06 is almost never as stable as charge +1, except in Ga-rich films with no In."}, {"member": "cell 6, site 169, In 0 (4 O)", "note": "Its form is shallow in r²SCAN, and may ionise in a larger cell. Its form is of a sort that in HSE06 is almost never as stable as charge +1, except in Ga-rich films with no In.", "r²SCAN": 424.0, "LAK": 437.0}, {"member": "cell 7, site 105, In 8 (5 O)", "note": "Its form leaves a lasting rearrangement of the film. Its form is of a sort that in HSE06 is almost never as stable as charge +1, except in Ga-rich films with no In.", "r²SCAN": 177.0, "LAK": 190.0}, {"member": "cell 7, site 124, In 14 (3 O)", "note": "Its form is shallow in r²SCAN, and may ionise in a larger cell. Its form is of a sort that in HSE06 is almost never as stable as charge +1, except in Ga-rich films with no In.", "r²SCAN": 300.0, "LAK": 300.0, "HSE06": 308.0}, {"member": "cell 7, site 89, In 1 (3 O)", "note": "Its form is of a sort that in HSE06 is almost never as stable as charge +1, except in Ga-rich films with no In."}, {"member": "cell 8, site 115, In 15 (4 O)", "note": "Its form leaves a lasting rearrangement of the film. Its form is of a sort that in HSE06 is almost never as stable as charge +1, except in Ga-rich films with no In. Its form relaxes to another structure in HSE06.", "r²SCAN": 293.0, "LAK": 299.0, "HSE06": 309.0}, {"member": "cell 8, site 147, In 15 (3 O)", "note": "Its form leaves a lasting rearrangement of the film. Its form lies over another that a wider search found at its site. Its form is of a sort that in HSE06 is almost never as stable as charge +1, except in Ga-rich films with no In.", "r²SCAN": 315.0, "LAK": 330.0, "HSE06": 337.0}, {"member": "cell 8, site 95, In 16 (4 O)", "note": "Its form leaves a lasting rearrangement of the film. Its form lies over another that a wider search found at its site. Its form is of a sort that in HSE06 is almost never as stable as charge +1, except in Ga-rich films with no In.", "r²SCAN": 254.0, "LAK": 264.0, "HSE06": 273.0}]}, {"quantity": "the size of ¹⁷O's C_Q at the most changed O within 4 Å at charge −1, in MHz", "methods_and_checks": ["Plane-wave PAW DFT in VASP 6.6.1, with the potentials In_d, Ga_d_GW, Zn, O and H, at 450 eV, in a periodic amorphous cell of about 72 metal atoms, made self-consistent at the one k-point (¼, ¼, ¼). Each run begins with a rough one in PBEsol, which in a charged cell gives a BRMIX warning, as it starts from neutral atoms. Every run is a single point at a structure that r²SCAN relaxed in our DFT code, in a cell that a learned potential had quenched. A defect's structure is a minimum from a search about one site. It needn't be the lowest there, nor its charge the stable one. The cell has one defect for about 100 O, and a uniform background cancels any charge. Its O are matched to the perfect film's by the least movement, which also names any vacant site, and a distance from the defect is from the nearest of that site and its H. r²SCAN and LAK are meta-GGAs, and HSE06 is a screened hybrid. A quadrupole coupling, as NMR sees it, is C_Q = eQV_zz/h, where V_zz is the largest principal value in size of the electric field gradient at the nucleus, with the atoms at rest and no spin. η is that tensor's asymmetry, from 0 to 1, and near 1 the sign of C_Q means little. Q is 2.85783 for ²H, −25.58 for ¹⁷O, 772 for ¹¹⁵In, 107 for ⁷¹Ga and 122 for ⁶⁷Zn, in mb (Pyykkö, Mol. The cores are frozen, so their polarisation is left out. The atoms described are any H, any hydroxyl's O, the nearest metal to any H on metal and, where electrons are trapped, the nearby metal or pair of metals whose spheres gain most s electrons in r²SCAN. Beside an H, those must also match the metals that hold the electrons in our DFT code. If that leaves no O or no metal, the most changed one is added, which is that within 4 Å whose 1s level the defect moves most, up or down. In, Ga and Zn count as bonded to O within 2.65, 2.35 and 2.5 Å, and to H within 2.45, 2.2 and 2.25, and H to O within 1.3. Against PySCF's r²SCAN with all electrons in 11 small molecules, the gradients at In, Ga and Zn were on average 10 to 12% too small with the usual potentials, and 2 to 4% with semicore ones, which free the next s and p shells. With either they were about 4% too small at O, and 3% too large at H. In four cells of amorphous InGaZnO₄, semicore potentials raised In's by 10%, Ga's by 9% and Zn's by 4%. No value here is corrected for that. In five defects' cells with the usual potentials, a cutoff of 600 eV or four k-points moved an element's in r²SCAN by under 1% on average. No larger cell was tried, and no second code has repeated a film. Against seven measured couplings of Zn, Ga and O in crystalline oxides and hydroxides, r²SCAN's median miss was 20%, which misses our bar of 15%, LAK's 20% and HSE06's 18%. r²SCAN's were 20 to 26% too small at three Ga, 43% at the one Zn, and up to 17% too large at three O. With semicore potentials, which we tried afterwards, its median miss was 18%. We found none at In or H, or in a film."], "members": [{"note": "Its form is of a sort that usually isn't the lowest at this charge.", "r²SCAN": 3.49, "LAK": 3.41, "HSE06": 3.56}, {"member": "cell 1, site 140, O 172 (In2Ga2)", "note": "Its form is of a sort that usually isn't the lowest at this charge.", "r²SCAN": 2.81, "LAK": 2.68, "HSE06": 2.89}, {"note": "Its form is of a sort that usually isn't the lowest at this charge.", "r²SCAN": 4.87, "LAK": 4.52, "HSE06": 5.11}, {"member": "cell 1, site 165, O 156 (InGa2)", "note": "Its form leaves a lasting rearrangement of the film. Its form is of a sort that usually isn't the lowest at this charge.", "r²SCAN": 5.82, "LAK": 5.48, "HSE06": 6.01}, {"note": "Its form is of a sort that usually isn't the lowest at this charge.", "r²SCAN": 5.46, "LAK": 5.1, "HSE06": 5.66}, {"member": "cell 2, site 159, O 159 (In4)", "note": "Its form leaves a lasting rearrangement of the film. Its form is of a sort that usually isn't the lowest at this charge.", "r²SCAN": 2.61, "LAK": 2.51, "HSE06": 2.71}, {"note": "Its form is of a sort that usually isn't the lowest at this charge.", "r²SCAN": 5.96, "LAK": 5.64, "HSE06": 6.12}, {"member": "cell 2, site 166, O 82 (In2Ga)", "note": "Its form is of a sort that usually isn't the lowest at this charge.", "r²SCAN": 5.92, "LAK": 5.61, "HSE06": 6.13}, {"member": "cell 3, site 121, O 165 (Ga3)", "note": "Its form is of a sort that usually isn't the lowest at this charge.", "r²SCAN": 6.25, "LAK": 5.94, "HSE06": 6.38}, {"member": "cell 3, site 88, O 165 (Ga3)", "note": "Its form lies over another that a wider search found at its site. Its form is of a sort that usually isn't the lowest at this charge.", "r²SCAN": 5.62, "LAK": 5.34, "HSE06": 5.77}, {"member": "cell 3, site 88, from a later search, O 117 (InGa2)", "note": "Its form is of a sort that usually isn't the lowest at this charge.", "r²SCAN": 3.89, "LAK": 3.75, "HSE06": 4.0}, {"member": "cell 3, site 99, O 140 (InGa2)", "note": "Its form is of a sort that usually isn't the lowest at this charge.", "r²SCAN": 6.04, "LAK": 5.7, "HSE06": 6.19}, {"member": "cell 4, site 100, O 138 (InGa2)", "note": "Its form is of a sort that usually isn't the lowest at this charge.", "r²SCAN": 6.35, "LAK": 5.93, "HSE06": 6.6}, {"note": "Its form leaves a lasting rearrangement of the film. Its form is of a sort that usually isn't the lowest at this charge.", "r²SCAN": 5.12, "LAK": 4.75, "HSE06": 5.33}, {"note": "Its form is of a sort that usually isn't the lowest at this charge.", "r²SCAN": 4.32, "LAK": 4.07, "HSE06": 4.49}, {"member": "cell 4, site 93, O 113 (In3Ga)", "note": "Its form leaves a lasting rearrangement of the film. Its form is of a sort that usually isn't the lowest at this charge.", "r²SCAN": 2.52, "LAK": 2.47, "HSE06": 2.54}, {"member": "cell 5, site 73, O 138 (InGa2)", "note": "Its form is of a sort that usually isn't the lowest at this charge.", "r²SCAN": 6.21, "LAK": 5.91, "HSE06": 6.36}, {"member": "cell 5, site 80, O 153 (In2Ga)", "note": "Its form leaves a lasting rearrangement of the film. Its form is of a sort that usually isn't the lowest at this charge.", "r²SCAN": 5.5, "LAK": 5.11, "HSE06": 5.69}, {"member": "cell 5, site 87, O 72 (InGa2)", "note": "Its form is of a sort that usually isn't the lowest at this charge.", "r²SCAN": 4.91, "LAK": 4.58, "HSE06": 5.1}, {"note": "Its form leaves a lasting rearrangement of the film. Its form is of a sort that usually isn't the lowest at this charge.", "r²SCAN": 3.0, "LAK": 2.81, "HSE06": 3.09}, {"note": "Its form is of a sort that usually isn't the lowest at this charge.", "r²SCAN": 5.31, "LAK": 5.01, "HSE06": 5.52}, {"member": "cell 6, site 160, O 132 (In2Ga2)", "note": "Its form is of a sort that usually isn't the lowest at this charge.", "r²SCAN": 2.47, "LAK": 2.38, "HSE06": 2.54}, {"member": "cell 6, site 169, O 150 (InGa2)", "note": "Its form is of a sort that usually isn't the lowest at this charge.", "r²SCAN": 3.53, "LAK": 3.27, "HSE06": 3.7}, {"member": "cell 6, site 92, O 119 (InGa2)", "note": "Its form is of a sort that usually isn't the lowest at this charge.", "r²SCAN": 4.76, "LAK": 4.38, "HSE06": 5.02}, {"member": "cell 7, site 105, O 161 (InGa3)", "note": "Its form leaves a lasting rearrangement of the film. Its form is of a sort that usually isn't the lowest at this charge.", "r²SCAN": 3.9, "LAK": 3.65, "HSE06": 4.06}, {"member": "cell 7, site 124, O 82 (In3Ga)", "note": "Its form is of a sort that usually isn't the lowest at this charge.", "r²SCAN": 2.68, "LAK": 2.57, "HSE06": 2.76}, {"note": "Its form is of a sort that usually isn't the lowest at this charge.", "r²SCAN": 3.38, "LAK": 3.11, "HSE06": 3.49}, {"member": "cell 7, site 89, O 73 (In2Ga)", "note": "Its form is of a sort that usually isn't the lowest at this charge.", "r²SCAN": 5.41, "LAK": 5.08, "HSE06": 5.63}, {"member": "cell 8, site 115, O 134 (In2Ga2)", "note": "Its form leaves a lasting rearrangement of the film. Its form is of a sort that usually isn't the lowest at this charge.", "r²SCAN": 2.04, "LAK": 1.97, "HSE06": 2.08}, {"member": "cell 8, site 147, O 169 (InGa2)", "note": "Its form leaves a lasting rearrangement of the film. Its form is of a sort that usually isn't the lowest at this charge.", "r²SCAN": 4.04, "LAK": 3.87}, {"member": "cell 8, site 72, O 160 (InGa3)", "note": "Its form is of a sort that usually isn't the lowest at this charge.", "r²SCAN": 1.69, "LAK": 1.57, "HSE06": 1.74}, {"member": "cell 8, site 95, O 95 (In2Ga)", "note": "Its form is of a sort that usually isn't the lowest at this charge.", "r²SCAN": 3.17, "LAK": 2.92, "HSE06": 3.32}]}, {"quantity": "the size of ¹⁷O's C_Q at a hydroxyl's O at charge −1 (with two electrons trapped on metals), in MHz", "methods_and_checks": ["Plane-wave PAW DFT in VASP 6.6.1, with the potentials In_d, Ga_d_GW, Zn, O and H, at 450 eV, in a periodic amorphous cell of about 72 metal atoms, made self-consistent at the one k-point (¼, ¼, ¼). Each run begins with a rough one in PBEsol, which in a charged cell gives a BRMIX warning, as it starts from neutral atoms. Every run is a single point at a structure that r²SCAN relaxed in our DFT code, in a cell that a learned potential had quenched. A defect's structure is a minimum from a search about one site. It needn't be the lowest there, nor its charge the stable one. The cell has one defect for about 100 O, and a uniform background cancels any charge. Its O are matched to the perfect film's by the least movement, which also names any vacant site, and a distance from the defect is from the nearest of that site and its H. r²SCAN and LAK are meta-GGAs, and HSE06 is a screened hybrid. A quadrupole coupling, as NMR sees it, is C_Q = eQV_zz/h, where V_zz is the largest principal value in size of the electric field gradient at the nucleus, with the atoms at rest and no spin. η is that tensor's asymmetry, from 0 to 1, and near 1 the sign of C_Q means little. Q is 2.85783 for ²H, −25.58 for ¹⁷O, 772 for ¹¹⁵In, 107 for ⁷¹Ga and 122 for ⁶⁷Zn, in mb (Pyykkö, Mol. The cores are frozen, so their polarisation is left out. The atoms described are any H, any hydroxyl's O, the nearest metal to any H on metal and, where electrons are trapped, the nearby metal or pair of metals whose spheres gain most s electrons in r²SCAN. Beside an H, those must also match the metals that hold the electrons in our DFT code. If that leaves no O or no metal, the most changed one is added, which is that within 4 Å whose 1s level the defect moves most, up or down. In, Ga and Zn count as bonded to O within 2.65, 2.35 and 2.5 Å, and to H within 2.45, 2.2 and 2.25, and H to O within 1.3. Against PySCF's r²SCAN with all electrons in 11 small molecules, the gradients at In, Ga and Zn were on average 10 to 12% too small with the usual potentials, and 2 to 4% with semicore ones, which free the next s and p shells. With either they were about 4% too small at O, and 3% too large at H. In four cells of amorphous InGaZnO₄, semicore potentials raised In's by 10%, Ga's by 9% and Zn's by 4%. No value here is corrected for that. In five defects' cells with the usual potentials, a cutoff of 600 eV or four k-points moved an element's in r²SCAN by under 1% on average. No larger cell was tried, and no second code has repeated a film. Against seven measured couplings of Zn, Ga and O in crystalline oxides and hydroxides, r²SCAN's median miss was 20%, which misses our bar of 15%, LAK's 20% and HSE06's 18%. r²SCAN's were 20 to 26% too small at three Ga, 43% at the one Zn, and up to 17% too large at three O. With semicore potentials, which we tried afterwards, its median miss was 18%. We found none at In or H, or in a film."], "members": [{"note": "Its form leaves a lasting rearrangement of the film. Its form is of a sort that in HSE06 is almost never as stable as charge +1, except in Ga-rich films with no In.", "r²SCAN": 6.74, "LAK": 6.62, "HSE06": 6.86}, {"member": "cell 1, site 140, O 130 (InGa2)", "note": "Its form lies over another that a wider search found at its site. Its form is of a sort that in HSE06 is almost never as stable as charge +1, except in Ga-rich films with no In.", "r²SCAN": 6.33, "LAK": 6.7, "HSE06": 6.26}, {"note": "Its form leaves a lasting rearrangement of the film. Its form is of a sort that in HSE06 is almost never as stable as charge +1, except in Ga-rich films with no In."}, {"member": "cell 1, site 165, O 142 (In2)", "note": "Its form leaves a lasting rearrangement of the film. Its form is of a sort that in HSE06 is almost never as stable as charge +1, except in Ga-rich films with no In.", "r²SCAN": 6.58, "LAK": 6.28, "HSE06": 6.79}, {"note": "Its form leaves a lasting rearrangement of the film. Its form is of a sort that in HSE06 is almost never as stable as charge +1, except in Ga-rich films with no In.", "r²SCAN": 6.07, "LAK": 5.91}, {"member": "cell 2, site 159, O 159 (In3)", "note": "Its form is shallow in r²SCAN, and may ionise in a larger cell. Its form leaves a lasting rearrangement of the film. Its form is of a sort that in HSE06 is almost never as stable as charge +1, except in Ga-rich films with no In.", "r²SCAN": 5.77, "LAK": 6.08, "HSE06": 5.67}, {"note": "Its form is of a sort that in HSE06 is almost never as stable as charge +1, except in Ga-rich films with no In.", "r²SCAN": 5.2, "LAK": 5.17, "HSE06": 5.32}, {"member": "cell 2, site 166, O 118 (InGa)", "note": "Its form is shallow in r²SCAN, and may ionise in a larger cell. Its form is of a sort that in HSE06 is almost never as stable as charge +1, except in Ga-rich films with no In.", "r²SCAN": 5.67, "LAK": 5.94, "HSE06": 5.67}, {"member": "cell 3, site 121, O 160 (InGa)", "note": "Its form is of a sort that in HSE06 is almost never as stable as charge +1, except in Ga-rich films with no In.", "LAK": 5.26, "HSE06": 5.31}, {"note": "Its form leaves a lasting rearrangement of the film. Its form is of a sort that in HSE06 is almost never as stable as charge +1, except in Ga-rich films with no In.", "r²SCAN": 4.13, "LAK": 4.44, "HSE06": 4.15}, {"member": "cell 3, site 88, O 160 (InGa2)", "note": "Its form leaves a lasting rearrangement of the film. Its form is of a sort that in HSE06 is almost never as stable as charge +1, except in Ga-rich films with no In.", "r²SCAN": 4.0, "LAK": 4.33, "HSE06": 4.02}, {"member": "cell 3, site 99, O 92 (InGa)", "note": "Its form leaves a lasting rearrangement of the film. Its form is of a sort that in HSE06 is almost never as stable as charge +1, except in Ga-rich films with no In.", "r²SCAN": 6.73, "LAK": 7.1, "HSE06": 6.66}, {"member": "cell 4, site 100, O 174 (InGa2)", "note": "Its form leaves a lasting rearrangement of the film. Its form is of a sort that in HSE06 is almost never as stable as charge +1, except in Ga-rich films with no In.", "r²SCAN": 4.55, "LAK": 4.59, "HSE06": 4.58}, {"note": "Its form leaves a lasting rearrangement of the film. Its form lies over another that a wider search found at its site. Its form is of a sort that in HSE06 is almost never as stable as charge +1, except in Ga-rich films with no In.", "r²SCAN": 4.02, "LAK": 4.33, "HSE06": 4.02}, {"note": "Its form is of a sort that in HSE06 is almost never as stable as charge +1, except in Ga-rich films with no In.", "r²SCAN": 6.08, "LAK": 6.16, "HSE06": 6.18}, {"member": "cell 4, site 93, O 146 (Ga2)", "note": "Its form leaves a lasting rearrangement of the film. Its form lies over another that a wider search found at its site. Its form is of a sort that in HSE06 is almost never as stable as charge +1, except in Ga-rich films with no In.", "r²SCAN": 6.98, "LAK": 7.07, "HSE06": 7.1}, {"member": "cell 4, site 93, from a search of the whole cell, O 106 (Ga2)", "note": "Its form leaves a lasting rearrangement of the film. Its form is of a sort that in HSE06 is almost never as stable as charge +1, except in Ga-rich films with no In.", "r²SCAN": 5.46, "LAK": 5.27, "HSE06": 5.61}, {"member": "cell 5, site 73, O 138 (In2Ga)", "note": "Its form leaves a lasting rearrangement of the film. Its form is of a sort that in HSE06 is almost never as stable as charge +1, except in Ga-rich films with no In.", "r²SCAN": 5.76, "LAK": 6.0, "HSE06": 5.73}, {"note": "Its form leaves a lasting rearrangement of the film. Its form is of a sort that in HSE06 is almost never as stable as charge +1, except in Ga-rich films with no In."}, {"member": "cell 5, site 87, O 165 (InGa)", "note": "Its form is of a sort that in HSE06 is almost never as stable as charge +1, except in Ga-rich films with no In.", "r²SCAN": 6.43, "LAK": 6.55, "HSE06": 6.56}, {"note": "Its form leaves a lasting rearrangement of the film. Its form is of a sort that in HSE06 is almost never as stable as charge +1, except in Ga-rich films with no In.", "r²SCAN": 7.2, "LAK": 7.1, "HSE06": 7.35}, {"note": "Its form is of a sort that in HSE06 is almost never as stable as charge +1, except in Ga-rich films with no In.", "r²SCAN": 6.47, "LAK": 6.25, "HSE06": 6.64}, {"note": "Its form lies over another that a wider search found at its site. Its form is of a sort that in HSE06 is almost never as stable as charge +1, except in Ga-rich films with no In.", "r²SCAN": 6.72, "LAK": 6.81, "HSE06": 6.79}, {"member": "cell 6, site 169, O 159 (Ga2)", "note": "Its form is shallow in r²SCAN, and may ionise in a larger cell. Its form is of a sort that in HSE06 is almost never as stable as charge +1, except in Ga-rich films with no In.", "r²SCAN": 6.85, "LAK": 6.75, "HSE06": 7.1}, {"member": "cell 6, site 92, O 92 (InGa2)", "note": "Its form is of a sort that in HSE06 is almost never as stable as charge +1, except in Ga-rich films with no In.", "r²SCAN": 2.45, "LAK": 2.79, "HSE06": 2.41}, {"member": "cell 7, site 105, O 74 (InGa)", "note": "Its form leaves a lasting rearrangement of the film. Its form is of a sort that in HSE06 is almost never as stable as charge +1, except in Ga-rich films with no In.", "r²SCAN": 6.54, "LAK": 6.27, "HSE06": 6.73}, {"member": "cell 7, site 124, O 172 (InGa2)", "note": "Its form is shallow in r²SCAN, and may ionise in a larger cell. Its form is of a sort that in HSE06 is almost never as stable as charge +1, except in Ga-rich films with no In.", "r²SCAN": 5.17, "LAK": 5.41, "HSE06": 5.27}, {"note": "Its form leaves a lasting rearrangement of the film. Its form is of a sort that in HSE06 is almost never as stable as charge +1, except in Ga-rich films with no In.", "r²SCAN": 6.89, "LAK": 6.81, "HSE06": 7.1}, {"member": "cell 7, site 89, O 89 (Ga2)", "note": "Its form is of a sort that in HSE06 is almost never as stable as charge +1, except in Ga-rich films with no In.", "r²SCAN": 6.59, "LAK": 6.41, "HSE06": 6.74}, {"member": "cell 8, site 115, O 106 (In2Ga)", "note": "Its form leaves a lasting rearrangement of the film. Its form is of a sort that in HSE06 is almost never as stable as charge +1, except in Ga-rich films with no In. Its form relaxes to another structure in HSE06.", "r²SCAN": 6.03, "LAK": 6.29, "HSE06": 6.01}, {"member": "cell 8, site 147, O 106 (Ga2)", "note": "Its form leaves a lasting rearrangement of the film. Its form lies over another that a wider search found at its site. Its form is of a sort that in HSE06 is almost never as stable as charge +1, except in Ga-rich films with no In.", "r²SCAN": 6.86, "LAK": 6.76, "HSE06": 6.97}, {"member": "cell 8, site 72, O 168 (InGa)", "note": "Its form leaves a lasting rearrangement of the film. Its form is of a sort that in HSE06 is almost never as stable as charge +1, except in Ga-rich films with no In.", "r²SCAN": 4.33, "LAK": 4.6, "HSE06": 4.34}, {"member": "cell 8, site 95, O 95 (InGa)", "note": "Its form leaves a lasting rearrangement of the film. Its form lies over another that a wider search found at its site. Its form is of a sort that in HSE06 is almost never as stable as charge +1, except in Ga-rich films with no In.", "r²SCAN": 6.89, "LAK": 7.11, "HSE06": 6.9}]}, {"quantity": "the size of ¹⁷O's C_Q at a hydroxyl's O at charge +1, in MHz", "methods_and_checks": ["Plane-wave PAW DFT in VASP 6.6.1, with the potentials In_d, Ga_d_GW, Zn, O and H, at 450 eV, in a periodic amorphous cell of about 72 metal atoms, made self-consistent at the one k-point (¼, ¼, ¼). Each run begins with a rough one in PBEsol, which in a charged cell gives a BRMIX warning, as it starts from neutral atoms. Every run is a single point at a structure that r²SCAN relaxed in our DFT code, in a cell that a learned potential had quenched. A defect's structure is a minimum from a search about one site. It needn't be the lowest there, nor its charge the stable one. The cell has one defect for about 100 O, and a uniform background cancels any charge. Its O are matched to the perfect film's by the least movement, which also names any vacant site, and a distance from the defect is from the nearest of that site and its H. r²SCAN and LAK are meta-GGAs, and HSE06 is a screened hybrid. A quadrupole coupling, as NMR sees it, is C_Q = eQV_zz/h, where V_zz is the largest principal value in size of the electric field gradient at the nucleus, with the atoms at rest and no spin. η is that tensor's asymmetry, from 0 to 1, and near 1 the sign of C_Q means little. Q is 2.85783 for ²H, −25.58 for ¹⁷O, 772 for ¹¹⁵In, 107 for ⁷¹Ga and 122 for ⁶⁷Zn, in mb (Pyykkö, Mol. The cores are frozen, so their polarisation is left out. The atoms described are any H, any hydroxyl's O, the nearest metal to any H on metal and, where electrons are trapped, the nearby metal or pair of metals whose spheres gain most s electrons in r²SCAN. Beside an H, those must also match the metals that hold the electrons in our DFT code. If that leaves no O or no metal, the most changed one is added, which is that within 4 Å whose 1s level the defect moves most, up or down. In, Ga and Zn count as bonded to O within 2.65, 2.35 and 2.5 Å, and to H within 2.45, 2.2 and 2.25, and H to O within 1.3. Against PySCF's r²SCAN with all electrons in 11 small molecules, the gradients at In, Ga and Zn were on average 10 to 12% too small with the usual potentials, and 2 to 4% with semicore ones, which free the next s and p shells. With either they were about 4% too small at O, and 3% too large at H. In four cells of amorphous InGaZnO₄, semicore potentials raised In's by 10%, Ga's by 9% and Zn's by 4%. No value here is corrected for that. In five defects' cells with the usual potentials, a cutoff of 600 eV or four k-points moved an element's in r²SCAN by under 1% on average. No larger cell was tried, and no second code has repeated a film. Against seven measured couplings of Zn, Ga and O in crystalline oxides and hydroxides, r²SCAN's median miss was 20%, which misses our bar of 15%, LAK's 20% and HSE06's 18%. r²SCAN's were 20 to 26% too small at three Ga, 43% at the one Zn, and up to 17% too large at three O. With semicore potentials, which we tried afterwards, its median miss was 18%. We found none at In or H, or in a film."], "members": [{"note": "Its form leaves a lasting rearrangement of the film.", "r²SCAN": 6.59, "LAK": 6.33, "HSE06": 6.81}, {"member": "cell 1, site 140, O 78 (Ga2)", "note": "Its form leaves a lasting rearrangement of the film.", "r²SCAN": 6.06, "LAK": 6.29, "HSE06": 6.1}, {"member": "cell 1, site 165, O 141 (InGa)", "r²SCAN": 4.71, "LAK": 4.64, "HSE06": 4.86}, {"r²SCAN": 6.25, "LAK": 6.16, "HSE06": 6.41}, {"member": "cell 2, site 159, O 159 (In3)", "note": "Its form leaves a lasting rearrangement of the film.", "r²SCAN": 4.61, "LAK": 4.86, "HSE06": 4.62}, {"note": "Its form lies over another that a wider search found at its site."}, {"member": "cell 2, site 166, O 113 (Ga2)", "r²SCAN": 6.19, "LAK": 6.47, "HSE06": 6.17}, {"member": "cell 3, site 121, O 94 (In2Ga)", "note": "Its form lies over another that a wider search found at its site.", "r²SCAN": 4.54, "LAK": 4.85, "HSE06": 4.53}, {"r²SCAN": 4.25, "LAK": 4.32, "HSE06": 4.39}, {"member": "cell 3, site 88, O 125 (InGa2)", "r²SCAN": 4.86, "LAK": 5.14, "HSE06": 4.84}, {"member": "cell 3, site 99, O 75 (InGa)"}, {"note": "Its form leaves a lasting rearrangement of the film.", "r²SCAN": 6.54, "LAK": 6.25, "HSE06": 6.75}, {"r²SCAN": 6.33, "LAK": 6.57, "HSE06": 6.35}, {"note": "Its form leaves a lasting rearrangement of the film. Its form lies over another that a wider search found at its site."}, {"member": "cell 4, site 93, O 146 (InGa)", "note": "Its form leaves a lasting rearrangement of the film.", "r²SCAN": 7.86, "LAK": 7.53, "HSE06": 8.05}, {"member": "cell 5, site 73, O 138 (InGa2)", "note": "Its form leaves a lasting rearrangement of the film.", "r²SCAN": 5.8, "LAK": 5.69, "HSE06": 5.92}, {"r²SCAN": 5.35, "LAK": 5.67, "HSE06": 5.33}, {"member": "cell 5, site 87, O 178 (Ga2)", "r²SCAN": 4.92, "LAK": 4.94, "HSE06": 4.96}, {"r²SCAN": 2.96, "LAK": 3.26, "HSE06": 2.97}, {"note": "Its form leaves a lasting rearrangement of the film.", "r²SCAN": 6.49, "LAK": 6.33, "HSE06": 6.65}, {"member": "cell 6, site 160, O 110 (In2Ga)", "r²SCAN": 5.03, "LAK": 5.31, "HSE06": 5.01}, {"member": "cell 6, site 169, O 83 (InGa2)", "r²SCAN": 6.55, "LAK": 6.49, "HSE06": 6.57}, {"member": "cell 6, site 92, O 166 (Ga3)", "note": "Its form leaves a lasting rearrangement of the film.", "r²SCAN": 4.47, "LAK": 4.48, "HSE06": 4.54}, {"member": "cell 7, site 105, O 84 (Ga2)", "r²SCAN": 8.26, "LAK": 7.94, "HSE06": 8.44}, {"member": "cell 7, site 124, O 172 (Ga2)", "note": "Its form leaves a lasting rearrangement of the film.", "r²SCAN": 6.78, "LAK": 6.56, "HSE06": 6.95}, {"r²SCAN": 3.74, "LAK": 4.13, "HSE06": 3.7}, {"member": "cell 7, site 89, O 95 (InGa)", "note": "Its form lies over another that a wider search found at its site.", "r²SCAN": 6.89, "LAK": 6.73, "HSE06": 7.06}, {"r²SCAN": 4.54, "LAK": 4.65, "HSE06": 4.6}, {"r²SCAN": 7.05, "LAK": 7.01, "HSE06": 7.23}, {"member": "cell 8, site 72, O 132 (InGa2)", "r²SCAN": 4.54, "LAK": 4.82, "HSE06": 4.53}, {"member": "cell 8, site 95, O 95 (InGa)", "note": "Its form relaxes to another structure in HSE06.", "r²SCAN": 7.49, "LAK": 7.33, "HSE06": 7.62}]}, {"quantity": "the size of ¹¹⁵In's C_Q at the nearest metal to an H on metal at charge −1, in MHz", "methods_and_checks": ["Plane-wave PAW DFT in VASP 6.6.1, with the potentials In_d, Ga_d_GW, Zn, O and H, at 450 eV, in a periodic amorphous cell of about 72 metal atoms, made self-consistent at the one k-point (¼, ¼, ¼). Each run begins with a rough one in PBEsol, which in a charged cell gives a BRMIX warning, as it starts from neutral atoms. Every run is a single point at a structure that r²SCAN relaxed in our DFT code, in a cell that a learned potential had quenched. A defect's structure is a minimum from a search about one site. It needn't be the lowest there, nor its charge the stable one. The cell has one defect for about 100 O, and a uniform background cancels any charge. Its O are matched to the perfect film's by the least movement, which also names any vacant site, and a distance from the defect is from the nearest of that site and its H. r²SCAN and LAK are meta-GGAs, and HSE06 is a screened hybrid. A quadrupole coupling, as NMR sees it, is C_Q = eQV_zz/h, where V_zz is the largest principal value in size of the electric field gradient at the nucleus, with the atoms at rest and no spin. η is that tensor's asymmetry, from 0 to 1, and near 1 the sign of C_Q means little. Q is 2.85783 for ²H, −25.58 for ¹⁷O, 772 for ¹¹⁵In, 107 for ⁷¹Ga and 122 for ⁶⁷Zn, in mb (Pyykkö, Mol. The cores are frozen, so their polarisation is left out. The atoms described are any H, any hydroxyl's O, the nearest metal to any H on metal and, where electrons are trapped, the nearby metal or pair of metals whose spheres gain most s electrons in r²SCAN. Beside an H, those must also match the metals that hold the electrons in our DFT code. If that leaves no O or no metal, the most changed one is added, which is that within 4 Å whose 1s level the defect moves most, up or down. In, Ga and Zn count as bonded to O within 2.65, 2.35 and 2.5 Å, and to H within 2.45, 2.2 and 2.25, and H to O within 1.3. Against PySCF's r²SCAN with all electrons in 11 small molecules, the gradients at In, Ga and Zn were on average 10 to 12% too small with the usual potentials, and 2 to 4% with semicore ones, which free the next s and p shells. With either they were about 4% too small at O, and 3% too large at H. In four cells of amorphous InGaZnO₄, semicore potentials raised In's by 10%, Ga's by 9% and Zn's by 4%. No value here is corrected for that. In five defects' cells with the usual potentials, a cutoff of 600 eV or four k-points moved an element's in r²SCAN by under 1% on average. No larger cell was tried, and no second code has repeated a film. Against seven measured couplings of Zn, Ga and O in crystalline oxides and hydroxides, r²SCAN's median miss was 20%, which misses our bar of 15%, LAK's 20% and HSE06's 18%. r²SCAN's were 20 to 26% too small at three Ga, 43% at the one Zn, and up to 17% too large at three O. With semicore potentials, which we tried afterwards, its median miss was 18%. We found none at In or H, or in a film."], "members": [{"member": "cell 1, site 140, In 5 (5 O and 1 H)", "note": "Its form is of a sort that usually isn't the lowest at this charge.", "r²SCAN": 205.0, "HSE06": 213.0}, {"note": "Its form is of a sort that usually isn't the lowest at this charge.", "r²SCAN": 255.0, "LAK": 251.0, "HSE06": 267.0}, {"member": "cell 2, site 159, In 20 (5 O and 1 H)", "note": "Its form leaves a lasting rearrangement of the film. Its form is of a sort that usually isn't the lowest at this charge.", "r²SCAN": 368.0, "LAK": 364.0, "HSE06": 384.0}, {"note": "Its form is of a sort that usually isn't the lowest at this charge."}, {"member": "cell 3, site 121, In 18 (5 O and 1 H)", "note": "Its form is of a sort that usually isn't the lowest at this charge.", "r²SCAN": 283.0, "LAK": 281.0, "HSE06": 296.0}, {"note": "Its form leaves a lasting rearrangement of the film. Its form is of a sort that usually isn't the lowest at this charge.", "r²SCAN": 303.0, "LAK": 302.0, "HSE06": 315.0}, {"member": "cell 4, site 93, In 6 (4 O and 1 H)", "note": "Its form leaves a lasting rearrangement of the film. Its form is of a sort that usually isn't the lowest at this charge.", "r²SCAN": 214.0, "LAK": 214.0, "HSE06": 223.0}, {"note": "Its form is of a sort that usually isn't the lowest at this charge.", "r²SCAN": 264.0, "LAK": 262.0, "HSE06": 275.0}, {"member": "cell 6, site 160, In 23 (5 O and 1 H)", "note": "Its form is of a sort that usually isn't the lowest at this charge.", "r²SCAN": 275.0, "LAK": 275.0, "HSE06": 286.0}, {"member": "cell 7, site 124, In 14 (3 O and 1 H)", "note": "Its form is of a sort that usually isn't the lowest at this charge.", "r²SCAN": 397.0, "LAK": 390.0, "HSE06": 413.0}]}, {"quantity": "the size of ¹¹⁵In's C_Q at the most changed metal within 4 Å at charge +1, in MHz", "methods_and_checks": ["Plane-wave PAW DFT in VASP 6.6.1, with the potentials In_d, Ga_d_GW, Zn, O and H, at 450 eV, in a periodic amorphous cell of about 72 metal atoms, made self-consistent at the one k-point (¼, ¼, ¼). Each run begins with a rough one in PBEsol, which in a charged cell gives a BRMIX warning, as it starts from neutral atoms. Every run is a single point at a structure that r²SCAN relaxed in our DFT code, in a cell that a learned potential had quenched. A defect's structure is a minimum from a search about one site. It needn't be the lowest there, nor its charge the stable one. The cell has one defect for about 100 O, and a uniform background cancels any charge. Its O are matched to the perfect film's by the least movement, which also names any vacant site, and a distance from the defect is from the nearest of that site and its H. r²SCAN and LAK are meta-GGAs, and HSE06 is a screened hybrid. A quadrupole coupling, as NMR sees it, is C_Q = eQV_zz/h, where V_zz is the largest principal value in size of the electric field gradient at the nucleus, with the atoms at rest and no spin. η is that tensor's asymmetry, from 0 to 1, and near 1 the sign of C_Q means little. Q is 2.85783 for ²H, −25.58 for ¹⁷O, 772 for ¹¹⁵In, 107 for ⁷¹Ga and 122 for ⁶⁷Zn, in mb (Pyykkö, Mol. The cores are frozen, so their polarisation is left out. The atoms described are any H, any hydroxyl's O, the nearest metal to any H on metal and, where electrons are trapped, the nearby metal or pair of metals whose spheres gain most s electrons in r²SCAN. Beside an H, those must also match the metals that hold the electrons in our DFT code. If that leaves no O or no metal, the most changed one is added, which is that within 4 Å whose 1s level the defect moves most, up or down. In, Ga and Zn count as bonded to O within 2.65, 2.35 and 2.5 Å, and to H within 2.45, 2.2 and 2.25, and H to O within 1.3. Against PySCF's r²SCAN with all electrons in 11 small molecules, the gradients at In, Ga and Zn were on average 10 to 12% too small with the usual potentials, and 2 to 4% with semicore ones, which free the next s and p shells. With either they were about 4% too small at O, and 3% too large at H. In four cells of amorphous InGaZnO₄, semicore potentials raised In's by 10%, Ga's by 9% and Zn's by 4%. No value here is corrected for that. In five defects' cells with the usual potentials, a cutoff of 600 eV or four k-points moved an element's in r²SCAN by under 1% on average. No larger cell was tried, and no second code has repeated a film. Against seven measured couplings of Zn, Ga and O in crystalline oxides and hydroxides, r²SCAN's median miss was 20%, which misses our bar of 15%, LAK's 20% and HSE06's 18%. r²SCAN's were 20 to 26% too small at three Ga, 43% at the one Zn, and up to 17% too large at three O. With semicore potentials, which we tried afterwards, its median miss was 18%. We found none at In or H, or in a film."], "members": [{"member": "cell 1, site 165, In 20 (6 O)", "r²SCAN": 145.0, "LAK": 143.0, "HSE06": 154.0}, {"member": "cell 3, site 121, In 2 (6 O)", "note": "Its form lies over another that a wider search found at its site.", "r²SCAN": 425.0, "LAK": 422.0}, {"r²SCAN": 265.0, "LAK": 264.0, "HSE06": 276.0}, {"member": "cell 3, site 99, In 3 (6 O)"}, {"member": "cell 4, site 100, In 16 (6 O)", "note": "Its form leaves a lasting rearrangement of the film.", "r²SCAN": 199.0, "LAK": 197.0}, {"note": "Its form leaves a lasting rearrangement of the film. Its form lies over another that a wider search found at its site."}, {"member": "cell 4, site 93, In 4 (5 O)", "note": "Its form leaves a lasting rearrangement of the film.", "LAK": 215.0, "HSE06": 229.0}, {"member": "cell 5, site 73, In 1 (5 O)", "note": "Its form leaves a lasting rearrangement of the film.", "r²SCAN": 203.0, "LAK": 201.0, "HSE06": 214.0}, {"member": "cell 5, site 80, In 23 (6 O)", "r²SCAN": 219.0, "LAK": 217.0, "HSE06": 230.0}, {"note": "Its form leaves a lasting rearrangement of the film.", "r²SCAN": 178.0, "LAK": 178.0, "HSE06": 189.0}, {"member": "cell 8, site 95, In 16 (5 O)", "note": "Its form relaxes to another structure in HSE06.", "LAK": 199.0}]}]}